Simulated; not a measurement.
{"material": "amorphous Ga₃₄In₃₄Sn₃₂ oxide", "family": "amorphous oxide semiconductors", "design": {"base": "Sn", "second": "Ga", "second_percent": 34, "third": "In", "third_percent": 34, "fourth": null, "fourth_percent": 0}, "nominal_atomic_percent": {"Ga": 12.78, "In": 12.78, "O": 62.41, "Sn": 12.03}, "method": "One cell of this glass, which learned potentials quenched from the melt and DFT then relaxed. One cell's values scatter about the glass's. Springs kept the hot anions from pairing. So fast a quench leaves more disorder than a real glass has, and the composition may really crystallise or unmix. VASP then calculated the cells in r²SCAN+rVV10 at one k-point, without spin. A cell counts as relaxed if no force is over 0.15 eV/Å. A learned potential proposes how the ions follow a strain or a field, and directions in which it slides are pinned. That can leave one cell's modulus a fifth too high. The moduli are Voigt's averages, an upper bound. Neighbours are counted within 1.32 times the cation's usual distance to its three nearest anions, and their means are over the cations. The mean bond length averages each kind of bond's median. The formation energy is from the elements' crystals and molecules, whose runs had their own cutoff and k-meshes, with no correction. The electrons' responses are plain r²SCAN's. The spectrum is of independent electrons on a finer mesh, with the empty bands raised by HSE06's shift. Tauc's line is fitted where α is 30,000 to 200,000 per cm, and no gap is given where it ends well below the cells' lowest transitions. The index is at 633 nm, from ε∞ in a finite field, with that spectrum's dispersion.", "check_against_measurements": {"summary": "Against measurements on dense films and bulk glasses of oxides and oxynitrides, this method's mean error, and its root-mean-square error in a change, were: density 1% low and 5% (45 cases); Young's modulus 18% low and 21% (29 cases); index 1% high and 3% (34 cases); dielectric constant κ 3% low and 37% (76 cases); Tauc gap 13% low and 23% (31 cases, and 1 with no value). Over amorphous materials of all sorts, they were 1% high and 2% for 50 bond lengths, and 1% high and 13% for 53 coordination numbers. No formation energy or thermal conductivity was compared.", "properties": {"density": {"bar": "met", "least_change_taken_as_resolved": "12%"}, "Young's modulus": {"bar": "missed, with an error in a change of 21% (23% among films), against a bar of 11% and 64% for predicting no change", "least_change_taken_as_resolved": "26%"}, "refractive index": {"bar": "missed, with an error in a change of 4.1% among films, against a bar of 3.5% and 19% for predicting no change", "least_change_taken_as_resolved": "7%"}, "dielectric constant κ": {"bar": "missed, with an error in a change of 37% (45% among films), against a bar of 15% and 90% for predicting no change", "least_change_taken_as_resolved": "57%"}, "mean bond length": {"bar": "missed, with an error in a change of 2.7% among films, against a bar of 2% and 22% for predicting no change", "least_change_taken_as_resolved": "4%"}, "mean coordination number": {"bar": "missed, with an error in a change of 13% (15% among films), against a bar of 10% and 69% for predicting no change", "least_change_taken_as_resolved": "17%"}}}, "atoms_in_the_cell": {"Ga": 12, "In": 12, "O": 60, "Sn": 12}, "density_g_per_cm3": 6.29, "youngs_modulus_gpa": 109.015, "mean_coordination": 5.444, "mean_bond_length_angstrom": 2.059, "formation_energy_ev_per_atom": -1.833, "bulk_modulus_gpa": 114.133, "shear_modulus_gpa": 40.653, "failures": [], "structure_from_the_learned_potential": {"cubic_cell_side_angstrom": 10.686, "positions_angstrom": {"Ga": [[10.246, 3.928, 4.986], [9.134, 10.351, 8.814], [1.57, 9.462, 3.124], [3.852, 10.298, 9.25], [9.327, 10.21, 5.819], [2.976, 5.13, 2.779], [7.152, 3.834, 10.389], [4.932, 2.08, 5.277], [7.423, 3.696, 6.701], [9.62, 10.526, 2.532], [2.124, 7.134, 5.244], [7.826, 1.702, 3.715]], "In": [[3.958, 2.424, 10.472], [5.586, 6.074, 4.728], [9.187, 4.34, 2.062], [2.807, 4.123, 5.952], [7.912, 7.183, 6.927], [9.508, 7.291, 9.982], [7.469, 8.732, 3.914], [1.502, 2.115, 2.302], [2.761, 7.972, 0.837], [4.375, 5.902, 9.072], [5.35, 3.365, 2.308], [6.542, 0.44, 0.898]], "O": [[4.552, 7.189, 0.13], [6.231, 9.747, 2.519], [9.8, 6.22, 1.052], [0.186, 10.498, 3.984], [8.783, 3.231, 3.946], [4.568, 1.079, 1.579], [7.578, 0.266, 9.748], [1.158, 7.517, 6.844], [8.302, 8.57, 8.649], [0.995, 7.943, 4.106], [3.231, 3.348, 2.446], [10.013, 5.478, 3.712], [3.49, 8.788, 8.106], [9.248, 3.322, 6.715], [3.152, 2.043, 5.92], [7.418, 7.624, 0.225], [4.949, 0.009, 5.015], [0.257, 0.045, 6.603], [4.76, 4.066, 5.138], [0.86, 8.571, 1.595], [5.847, 9.869, 7.713], [6.312, 8.059, 5.565], [8.962, 3.784, 10.514], [9.476, 6.153, 8.171], [2.562, 9.765, 5.819], [2.341, 5.486, 4.419], [2.166, 0.379, 8.506], [2.005, 2.043, 0.175], [8.404, 0.369, 7.265], [3.317, 4.435, 10.328], [8.28, 0.097, 4.426], [0.839, 2.582, 4.414], [1.116, 6.559, 9.77], [2.531, 0.535, 3.4], [0.65, 4.019, 9.009], [0.46, 3.775, 1.577], [5.281, 9.779, 10.404], [0.264, 0.542, 1.426], [6.071, 5.25, 10.148], [5.887, 7.114, 8.105], [4.711, 1.321, 8.869], [6.815, 6.883, 3.145], [7.141, 4.526, 1.698], [10.144, 1.237, 9.298], [3.921, 7.332, 5.471], [6.012, 2.568, 0.374], [7.136, 5.369, 6.1], [0.059, 9.36, 9.23], [2.915, 5.399, 7.651], [3.339, 8.803, 2.773], [6.367, 2.177, 6.431], [8.28, 1.082, 1.996], [1.965, 6.095, 1.612], [9.124, 8.729, 2.593], [8.964, 8.423, 5.605], [0.751, 4.64, 6.252], [4.793, 5.464, 2.6], [2.659, 9.865, 10.68], [7.435, 3.013, 8.562], [6.019, 2.055, 3.718]], "Sn": [[6.18, 6.387, 1.278], [4.449, 10.44, 3.049], [0.825, 5.792, 7.882], [1.066, 0.364, 10.262], [6.382, 8.52, 9.404], [1.6, 0.861, 5.248], [1.534, 9.377, 7.575], [4.626, 9.044, 6.294], [9.597, 3.058, 8.743], [6.599, 1.029, 8.098], [10.491, 7.171, 2.68], [1.374, 4.769, 0.117]]}}, "structure_relaxed_by_dft": {"cubic_cell_side_angstrom": 10.668, "positions_angstrom": {"Ga": [[10.229, 3.917, 4.986], [9.116, 10.346, 8.788], [1.549, 9.454, 3.085], [3.871, 10.306, 9.224], [9.329, 10.177, 5.796], [2.956, 5.131, 2.767], [7.128, 3.827, 10.399], [4.923, 2.013, 5.248], [7.402, 3.688, 6.681], [9.6, 10.495, 2.513], [2.11, 7.124, 5.225], [7.808, 1.676, 3.706]], "In": [[3.95, 2.456, 10.53], [5.57, 6.077, 4.719], [9.177, 4.314, 2.064], [2.818, 4.093, 5.932], [7.908, 7.163, 6.919], [9.526, 7.317, 9.961], [7.462, 8.714, 3.913], [1.522, 2.108, 2.297], [2.733, 7.958, 0.79], [4.355, 5.9, 9.063], [5.379, 3.446, 2.403], [6.512, 0.456, 0.899]], "O": [[4.555, 7.202, 0.124], [6.229, 9.714, 2.501], [9.823, 6.173, 1.006], [0.159, 10.477, 4.004], [8.756, 3.212, 3.948], [4.494, 1.009, 1.528], [7.575, 0.291, 9.741], [1.148, 7.499, 6.832], [8.28, 8.566, 8.622], [0.988, 7.929, 4.072], [3.255, 3.348, 2.4], [9.99, 5.466, 3.711], [3.481, 8.747, 8.109], [9.234, 3.32, 6.708], [3.151, 2.018, 5.916], [7.433, 7.599, 0.218], [4.926, 10.648, 4.994], [0.26, 0.041, 6.617], [4.766, 4.022, 5.034], [0.832, 8.563, 1.55], [5.785, 9.885, 7.719], [6.309, 8.06, 5.572], [8.947, 3.746, 10.527], [9.473, 6.139, 8.172], [2.557, 9.726, 5.813], [2.334, 5.46, 4.42], [2.173, 0.391, 8.468], [1.981, 2.07, 0.159], [8.378, 0.377, 7.235], [3.292, 4.464, 10.328], [8.239, 0.072, 4.426], [0.847, 2.57, 4.416], [1.167, 6.58, 9.741], [2.523, 0.526, 3.406], [0.635, 4.032, 9.013], [0.475, 3.773, 1.61], [5.287, 9.762, 10.39], [0.295, 0.52, 1.435], [6.046, 5.244, 10.143], [5.876, 7.096, 8.083], [4.721, 1.371, 8.901], [6.814, 6.876, 3.149], [7.138, 4.559, 1.721], [10.139, 1.245, 9.272], [3.915, 7.319, 5.44], [5.998, 2.582, 0.47], [7.113, 5.362, 6.081], [0.056, 9.334, 9.226], [2.929, 5.378, 7.619], [3.319, 8.764, 2.737], [6.347, 2.166, 6.413], [8.276, 1.082, 1.979], [1.924, 6.114, 1.632], [9.107, 8.692, 2.571], [8.971, 8.383, 5.595], [0.76, 4.621, 6.249], [4.762, 5.524, 2.589], [2.657, 9.86, 10.647], [7.406, 3.028, 8.557], [5.987, 1.973, 3.664]], "Sn": [[6.171, 6.404, 1.279], [4.436, 10.391, 3.019], [0.838, 5.777, 7.869], [1.075, 0.381, 10.236], [6.372, 8.492, 9.394], [1.596, 0.844, 5.25], [1.54, 9.346, 7.576], [4.617, 9.016, 6.288], [9.572, 3.067, 8.738], [6.585, 1.041, 8.092], [10.483, 7.139, 2.648], [1.349, 4.785, 0.132]]}}, "run_times": ["melt and quench on the learned potential PET-MAD-S 1.6 (with VASP's single points, to correct its pressure), 6 runs (96 to 101 atoms): 2,347 to 3,835 s each on 16 vCPUs (AMD EPYC, Intel Xeon).", "r²SCAN+rVV10 relaxation in VASP, 6 runs (96 to 101 atoms): 1,175 to 5,052 s each on 16 vCPUs (AMD EPYC, Intel Xeon).", "r²SCAN response to a field in VASP, 4 runs (101 atoms): 1,494 to 3,335 s each on 16 vCPUs (AMD EPYC, Intel Xeon).", "r²SCAN+rVV10 force constants in VASP, 4 runs (101 atoms): 1,188 to 1,749 s each on 16 vCPUs (AMD EPYC, Intel Xeon).", "r²SCAN+rVV10 elastic constants in VASP, 6 runs (96 to 101 atoms): 2,226 to 3,526 s each on 16 vCPUs (AMD EPYC, Intel Xeon).", "HSE06 levels in VASP, 4 runs (101 atoms): 243 to 439 s each on 16 vCPUs (AMD EPYC).", "r²SCAN optical spectrum in VASP, 4 runs (101 atoms): 1,082 to 2,916 s each on 16 vCPUs (AMD EPYC)."]}